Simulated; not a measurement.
{"formula": "Ba8As3P2", "space_group": "P2/m", "property": "orbital make-up of the electronic states", "method": {"name": "r²SCAN+rVV10, with Löwdin's projections of the states", "program": "our DFT code", "known_error": "In our tests on 61 crystals, our DFT code and VASP agreed within 0.05 eV on a centre and 1 point on a share nine times in ten, but another choice of orbitals often changes a share by 10 to 60% of itself, and typically moves a centre by 0.1 eV, or by 0.3 for an early metal's d and 0.7 for a metal's p."}, "notes": ["Our DFT code projects the states on free atoms' orbitals, made orthogonal by Löwdin's method, and our own script averages over energy, so counts and shares are approximate.", "A shell's centre is the mean energy of the middle 80% of its filled states, over all its element's atoms, and its marks are the means around their 10% and 90% points. Its count includes its share of the bonds, so a formally empty shell has one too.", "Energies are from the valence-band top, and states are counted down to −17 eV. A shell may have gaps between its marks, so its centre is a mean and needn't be a level. Weight in a distant band can pull a mark far out, and the centre too.", "The shares of the highest filled and the lowest empty state are means over any states that are degenerate with them. Those within 0.3 eV can differ, since a flatter band nearby can outweigh that state.", "The rest of the states lies in shells that aren't named, such as most elements' outer s, or in no orbital, as between the atoms. Most metals' empty p shells aren't projected on, so their neighbours' counts and shares take in part of that weight.", "The empty d shell of Ba is projected on for the shares, and not for the counts.", "The d shell of Ba is wide enough to take in part of the neighbours' states, so its weight in the filled states can be too high.", "These states are calculated without spin–orbit coupling, which would split Ba 5p.", "The remaining notes are on the crystal's structure and ground state.", "r²SCAN+rVV10 can choose the wrong magnetic order, or give one to a crystal that really has none."], "caution": "The crystal's structure or ground state is in some doubt; see the notes after the results.", "values": {"filled_shells": {"Ba 5p": {"electrons_per_atom": 6.0, "centre_eV": -13.79, "lower_mark_eV": -14.2, "upper_mark_eV": -13.4}, "As 4s": {"electrons_per_atom": 1.8, "centre_eV": -9.34, "lower_mark_eV": -10.6, "upper_mark_eV": -8.9}, "As 4p": {"electrons_per_atom": 5.0, "centre_eV": -1.4, "lower_mark_eV": -2.2, "upper_mark_eV": -0.7}, "P 3p": {"electrons_per_atom": 4.9, "centre_eV": -1.4, "lower_mark_eV": -2.1, "upper_mark_eV": -0.9}}, "shares_within_0.3_eV_of_the_valence_band_top_percent": {"Ba 5d": 49, "As 4p": 9, "P 3p": 4, "As 4s": 2, "the rest": 36}, "shares_within_0.3_eV_of_the_conduction_band_bottom_percent": {"Ba 5d": 81, "As 4p": 3, "P 3p": 3, "As 4s": 2, "the rest": 12}, "shares_of_the_highest_filled_state_percent": {"Ba 5d": 53, "As 4p": 10, "P 3p": 4, "the rest": 33}, "shares_of_the_lowest_empty_state_percent": {"Ba 5d": 94, "P 3p": 1, "the rest": 5}}, "structure": {"cell": {"a": 8.806, "b": 5.074, "c": 12.409, "beta": 104.23}, "sites": [["Ba", "2m", 0.1237, 0, 0.396], ["Ba", "2m", 0.3618, 0, 0.152], ["Ba", "2n", 0.1038, 0.5, 0.857], ["Ba", "2n", 0.3609, 0.5, 0.6016], ["As", "1a", 0, 0, 0], ["As", "2n", 0.2711, 0.5, 0.3075], ["P", "2m", 0.2349, 0, 0.6903]], "relaxed_in": "r²SCAN+rVV10", "starting_structure": "a calculated one from the Alexandria database"}, "ground_state": {"method": "r²SCAN+rVV10", "program": "our DFT code", "energy_above_hull_meV_per_atom": 94, "magnetic_order": "antiferromagnetic"}, "notes_on_the_results": {"notes": ["The highest energy at which Ba 5p holds most of the states is −13.40 eV, and the next band begins 3.70 eV above that.", "The remaining notes are on the crystal's structure and ground state.", "The crystal's relaxation moved far from the starting structure.", "The crystal's strongest bonds, judged by their lengths, formed layers before its relaxation, and now form a three-dimensional network.", "Each spin is spread over several atoms or lies between them. The spin density's absolute value adds up to 0.89 μB per formula unit, and the moments within atomic spheres, without their signs, to 0.04. The state that counts as parallel spins has a net moment of 1.00 μB per formula unit."]}, "run_times": {"this_property": ["Our DFT code, r²SCAN+rVV10 single point with density of states, 2 runs (26 atoms, 36 k-points, 210-point k-mesh for the density of states, spin-polarised): 9.2 to 11 min each on 16 vCPUs (Intel Xeon).", "Of these, the runs added for the analysis of the shells (methods run: r²SCAN+rVV10) used 2.8 vCPU-hours.", "Of these, the runs added for the analysis of the band edges (methods run: r²SCAN+rVV10) used 2.5 vCPU-hours.", "A calculation may also rest on runs that weren't added for it."]}}